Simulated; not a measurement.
{"formula": "Sc4PdGaAl2", "space_group": "R-3m", "property": "electric field gradients and quadrupole couplings", "method": {"name": "r²SCAN", "program": "our DFT code", "known_error": "In our tests on 74 crystals, 83 quadrupole couplings of various elements lay typically 10% from the measured ones, and within 25% four times in five, though small ones can be far off."}, "notes": ["The gradients are for atoms at rest. Vzz is the tensor's principal value of largest size. A coupling is the size of eQVzz/h, for the isotope's tabulated quadrupole moment Q (Stone, IAEA, INDC(NDS)-0833, 2021). A site's number counts its element's sites in the structure's order.", "The gradient at Pd is what is left of large parts that cancel. In our repeats of gradients over 0.3 × 10²¹ V/m² that passed our other checks, our DFT code's and VASP's sizes differed by over a quarter at 3 of 36 sites of Pd and 12 of 55 of Pt."], "caution": "Some of these results are doubtful; see the notes after them.", "structure": {"cell": {"a": 4.747, "c": 23.27}, "sites": [["Sc", "6c", 0, 0, 0.1245], ["Sc", "6c", 0, 0, 0.3747], ["Pd", "3a", 0, 0, 0], ["Ga", "3b", 0, 0, 0.5], ["Al", "6c", 0, 0, 0.2515]], "relaxed_in": "r²SCAN", "starting_structure": "a calculated one from the Alexandria database"}, "values": {"sites": {"Sc1": {"Vzz_1e21_V_per_m2": -1.03, "asymmetry": 0.0, "isotope": "45Sc", "quadrupole_coupling_size_MHz": 5.5, "highest_NQR_line_MHz": 1.18}, "Sc2": {"Vzz_1e21_V_per_m2": 1.24, "asymmetry": 0.0, "isotope": "45Sc", "quadrupole_coupling_size_MHz": 6.62, "highest_NQR_line_MHz": 1.42}, "Pd": {"Vzz_1e21_V_per_m2": 1.54, "asymmetry": 0.0, "isotope": "105Pd", "quadrupole_coupling_size_MHz": 24.6, "highest_NQR_line_MHz": 7.39}, "Ga": {"Vzz_1e21_V_per_m2": -0.69, "asymmetry": 0.0, "isotope": "69Ga", "quadrupole_coupling_size_MHz": 2.83, "highest_NQR_line_MHz": 1.42}, "Al": {"Vzz_1e21_V_per_m2": 0.11, "asymmetry": 0.0, "Vzz_axis": "along c (towards a neighbouring Sc)", "isotope": "27Al", "quadrupole_coupling_size_MHz": 0.403, "highest_NQR_line_MHz": 0.121}}}, "ground_state": {"method": "r²SCAN", "program": "our DFT code", "energy_above_hull_meV_per_atom": 84, "magnetic_order": "none"}, "notes_on_the_results": {"notes": ["By Löwdin's projections, Al's p orbital along the axis of Vzz holds 0.88 electrons, and the two across it 0.89 each on average. These counts move charge from anions to cations, so they compare only between sites with like neighbours, and to about 0.03 electron. In our tests an imbalance of under 0.2 electron followed the gradient poorly.", "At Sc1, Sc2, Pd and Ga, a coarser mesh of k-points may change the gradient by up to a quarter, or by 0.04 × 10²¹ V/m² where it is small."]}, "run_times": {"this_property": ["Our DFT code, r²SCAN single point with electric field gradients, 2 runs (8 atoms): 7 s (1,323 k-points) and 14 s (2,916 k-points) on 16 vCPUs (AMD EPYC).", "Our DFT code, r²SCAN single point (8 atoms, 784 k-points): 16 s on 4 vCPUs (AMD EPYC).", "Together these used 6.7 vCPU-minutes."]}}